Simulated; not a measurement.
{"material": "PdGe on GaN(000-1)", "family": "contacts to nitride semiconductors", "design": {"semiconductor": "GaN", "face": "(000-1)", "contact": "PdGe"}, "name": "PdGe on GaN(000-1)", "semiconductor": "GaN", "semiconductor_face": "(000-1)", "contact": "PdGe", "contact_structure": "MnP type", "contact_space_group": "Pnma", "spin": "none, so any magnetic order is left out", "terminating_element": null, "segregated_element": null, "method": "Periodic cells of alternating semiconductor and contact, each with two interfaces and its own orientation of the contact, which takes the strain. The learned potential PET-MAD chose each cell's endings and arrangement. Our DFT code then relaxed all but the semiconductor's middle in r²SCAN (PAW, 480 eV). A barrier joins r²SCAN's Fermi level to the bulk's HSE06 band edges through the electrostatic potential in that middle, with spin–orbit coupling in the valence edge. It is the named face's, and the interface energy is the mean of that face's and the opposite one's. The interface energy is against the bulk semiconductor and the strained contact, whose strain energy is the learned potential's, at the chemical potentials given, and against the pure element for any added atoms. A relaxation has settled once its forces are under 0.12 eV/Å and the next step promises under 0.03 eV, or once they are under 0.35 eV/Å and two steps have gained under 0.03 eV.", "check_against_measurements": {"summary": "This method failed its comparison with measurements on such contacts. Against published electron barriers of 13 contacts on GaN and AlN, it was 1.16 eV off (root mean square), though studies of n-type and p-type layers differ by more than that among themselves. Within one study, the difference between two contacts was 1.00 eV off, which is worse than the 0.42 eV of predicting none. AlGaN₂, BN, most compounds and interface energies are unchecked. That comparison came before the search was made to favour stoichiometric faces, and a rerun of most of its cases was still worse than predicting none. The calculated gaps of GaN and AlN are 3.15 and 5.61 eV, against a measured 3.43 (Liu et al., MRS Proceedings) and 6.02 (Physical Review B 82, 075208, 2010). So these values are this method's, and aren't known to be a real contact's.", "properties": {}}, "notes": ["on this polar face the barrier is rough, as the potential's slope in the semiconductor's middle is followed in a straight line to the face", "every interface is clean and at 0 K; the search lets the outer 3 to 4 Å of each crystal mix, which for a reactive metal can take up most or all of the contact, as that may be only 11 Å thick", "the search is short and can miss the lowest arrangement, and the barriers have no image lowering or band bending", "the k-mesh is shifted to leave out the zone's centre, so states at a band's very edge aren't sampled; a negative barrier means that the Fermi level lies in the band, and its size is rough", "VASP supplied the band edges' small steps from the k-mesh to the true extrema, and the spin–orbit shift", "the search could add or remove outer atoms, so the element that meets the contact needn't be the one that usually ends this face"], "electron_barrier_eV": 1.21, "hole_barrier_eV": 1.95, "hse06_band_gap_eV": 3.15, "interface_energy_J_per_m2": 1.29, "values_are": "means over the cells", "cells_without_a_result": 0, "barrier_standard_error_eV": 0.22, "barrier_standard_error_is": "from these cells' scatter", "chemical_potentials_against_the_elements_eV": {"Ga": -0.65, "N": -0.65, "Pd": -0.42, "Ge": -0.42}, "cells": [{"contact_face": "(100)", "contact_strains_percent": [3.5, 1.5], "area_angstrom2": 70.4, "formula": "Ga80Ge30N72Pd40", "electron_barrier_eV": 0.99, "hole_barrier_eV": 2.16, "interface_energy_J_per_m2": 1.29, "rough_electron_barrier_at_the_opposite_face_eV": 1.27, "k_mesh": [4, 2, 1], "largest_force_eV_per_angstrom": 0.066, "relaxation_settled": true, "thickest_mixed_layer_angstrom": 0.0, "contact_atoms": 70, "contact_atoms_over_3.6_angstrom_from_the_semiconductors": 48, "structure_from_the_learned_potential": {"lattice_angstrom": [[6.377, 0.0, 0.0], [0.0, 11.045, 0.0], [3.031, 3.833, 41.503]], "species": ["Pd", "Pd", "Pd", "Pd", "Pd", "Pd", "Ge", "Ge", "Ge", "Ge", "Ge", "Ge", "Pd", "Pd", "Pd", "Pd", "Pd", "Pd", "Pd", "Pd", "Ga", "Ga", "Ga", "Ga", "Ga", "Ga", "Ga", "Ga", "N", "N", "N", "N", "N", "N", "N", "N", "Ga", "Ga", "Ga", "Ga", "Ga", "Ga", "Ga", "Ga", "N", "N", "N", "N", "N", "N", "N", "N", "Ga", "Ga", "Ga", "Ga", "Ga", "Ga", "Ga", "Ga", "N", "N", "N", "N", "N", "N", "N", "N", "Ga", "Ga", "Ga", "Ga", "Ga", "Ga", "Ga", "Ga", "N", "N", "N", "N", "N", "N", "N", "N", "Ga", "Ga", "Ga", "Ga", "Ga", "Ga", "Ga", "Ga", "N", "N", "N", "N", "N", "N", "N", "N", "Ga", "Ga", "Ga", "Ga", "Ga", "Ga", "Ga", "Ga", "N", "N", "N", "N", "N", "N", "N", "N", "Ga", "Ga", "Ga", "Ga", "Ga", "Ga", "Ga", "Ga", "N", "N", "N", "N", "N", "N", "N", "N", "Ga", "Ga", "Ga", "Ga", "Ga", "Ga", "Ga", "Ga", "N", "N", "N", "N", "N", "N", "N", "N", "Ga", "Ga", "Ga", "Ga", "Ga", "Ga", "Ga", "Ga", "N", "N", "N", "N", "N", "N", "N", "N", "Ga", "Ga", "Ga", "Ga", "Ga", "Ga", "Ga", "Ga", "Pd", "Pd", "Pd", "Pd", "Pd", "Pd", "Pd", "Pd", "Ge", "Ge", "Ge", "Ge", "Ge", "Ge", "Pd", "Pd", "Pd", "Pd", "Pd", "Pd", "Ge", "Ge", "Ge", "Ge", "Ge", "Ge", "Pd", "Pd", "Pd", "Pd", "Pd", "Pd", "Ge", "Ge", "Ge", "Ge", "Ge", "Ge", "Pd", "Pd", "Pd", "Pd", "Pd", "Pd", "Ge", "Ge", "Ge", "Ge", "Ge", "Ge"], "cartesian_positions_angstrom": [[3.167, 8.176, -15.829], [3.194, 4.413, -15.806], [5.589, 6.292, -15.805], [3.067, 0.783, -15.687], [5.639, 2.565, -15.684], [5.637, 10.026, -15.641], [1.695, 6.275, -14.869], [1.698, 2.692, -14.638], [1.696, 9.879, -14.545], [4.742, 7.951, -13.867], [4.677, 4.706, -13.738], [5.575, 0.802, -13.653], [3.791, 10.277, -13.197], [3.776, 2.356, -13.169], [2.39, 7.836, -13.072], [-0.003, 6.312, -13.045], [2.351, 4.774, -12.988], [0.046, 3.179, -12.882], [1.523, 0.776, -12.824], [0.031, 9.392, -12.784], [3.213, 11.038, -10.789], [4.765, 2.744, -10.759], [1.598, 2.764, -10.757], [1.572, 8.26, -10.722], [3.141, 5.539, -10.724], [4.79, 8.31, -10.712], [0.028, 5.501, -10.688], [0.056, 0.003, -10.685], [4.765, 6.449, -10.128], [4.812, 0.901, -10.095], [3.182, 9.198, -10.078], [3.186, 3.681, -10.07], [6.358, 3.666, -10.048], [1.643, 0.93, -10.032], [6.379, 9.205, -10.018], [1.581, 6.448, -9.996], [4.79, 0.914, -8.115], [3.186, 9.204, -8.102], [3.188, 3.678, -8.098], [4.774, 6.441, -8.115], [6.371, 3.672, -8.083], [1.613, 0.923, -8.071], [1.59, 6.443, -8.058], [6.379, 9.201, -8.054], [4.776, 8.275, -7.472], [0.007, 0.004, -7.466], [6.361, 5.519, -7.469], [4.777, 2.749, -7.472], [1.595, 2.764, -7.461], [3.204, -0.006, -7.468], [3.192, 5.516, -7.467], [1.6, 8.287, -7.45], [-0.006, 5.521, -5.505], [1.598, 8.285, -5.494], [0.002, 0.004, -5.502], [1.596, 2.764, -5.5], [3.192, 5.52, -5.504], [4.78, 8.28, -5.505], [3.196, -0.001, -5.506], [4.781, 2.757, -5.508], [4.781, 6.442, -4.873], [6.374, 9.204, -4.877], [4.785, 0.92, -4.873], [6.374, 3.68, -4.877], [1.593, 6.439, -4.878], [3.191, 9.204, -4.872], [1.598, 0.919, -4.877], [3.19, 3.68, -4.874], [4.783, 6.443, -2.917], [6.377, 9.204, -2.917], [4.783, 0.92, -2.917], [6.377, 3.682, -2.917], [1.594, 6.443, -2.917], [3.188, 9.204, -2.917], [1.594, 0.92, -2.917], [3.188, 3.682, -2.917], [0.0, 5.522, -2.277], [1.594, 8.284, -2.277], [0.0, 0.0, -2.277], [1.594, 2.761, -2.277], [3.188, 5.522, -2.277], [4.783, 8.284, -2.277], [3.188, 0.0, -2.277], [4.783, 2.761, -2.277], [0.0, 5.522, -0.32], [1.594, 8.284, -0.32], [0.0, 0.0, -0.32], [1.594, 2.761, -0.32], [3.188, 5.522, -0.32], [4.783, 8.284, -0.32], [3.188, 0.0, -0.32], [4.783, 2.761, -0.32], [4.783, 6.443, 0.32], [6.377, 9.204, 0.32], [4.783, 0.92, 0.32], [6.377, 3.682, 0.32], [1.594, 6.443, 0.32], [3.188, 9.204, 0.32], [1.594, 0.92, 0.32], [3.188, 3.682, 0.32], [4.783, 6.443, 2.277], [6.377, 9.204, 2.277], [4.783, 0.92, 2.277], [6.377, 3.682, 2.277], [1.594, 6.443, 2.277], [3.188, 9.204, 2.277], [1.594, 0.92, 2.277], [3.188, 3.682, 2.277], [0.0, 5.522, 2.917], [1.594, 8.284, 2.917], [0.0, 0.0, 2.917], [1.594, 2.761, 2.917], [3.188, 5.522, 2.917], [4.783, 8.284, 2.917], [3.188, 0.0, 2.917], [4.783, 2.761, 2.917], [0.001, 5.532, 4.867], [1.594, 8.28, 4.866], [0.001, -0.003, 4.856], [1.596, 2.773, 4.857], [3.188, 5.533, 4.868], [4.784, 8.279, 4.87], [3.189, -0.005, 4.858], [4.783, 2.772, 4.863], [4.784, 6.44, 5.539], [6.379, 9.199, 5.515], [4.783, 0.922, 5.484], [6.381, 3.694, 5.507], [1.593, 6.444, 5.539], [3.186, 9.196, 5.515], [1.594, 0.927, 5.481], [3.186, 3.695, 5.509], [1.593, 0.932, 7.41], [4.783, 0.922, 7.417], [0.01, 3.706, 7.448], [3.182, 3.71, 7.451], [0.008, 9.193, 7.461], [3.181, 9.184, 7.461], [1.59, 6.448, 7.493], [4.785, 6.438, 7.493], [4.784, 2.775, 8.028], [3.178, 11.044, 8.039], [0.008, 11.05, 8.054], [1.596, 2.764, 8.082], [4.787, 8.281, 8.122], [1.589, 8.276, 8.161], [3.182, 5.54, 8.17], [0.003, 5.527, 8.18], [4.785, 2.773, 9.943], [3.176, 11.042, 9.957], [0.009, 0.022, 9.98], [1.604, 2.765, 10.019], [4.793, 8.292, 10.062], [1.587, 8.279, 10.131], [3.169, 5.546, 10.136], [0.012, 5.518, 10.15], [4.771, 0.931, 10.526], [3.2, 3.678, 10.642], [3.191, 9.219, 10.658], [1.601, 0.923, 10.671], [-0.0, 3.638, 10.676], [-0.001, 9.252, 10.69], [4.784, 6.459, 10.787], [1.581, 6.452, 10.885], [4.632, 0.935, 12.469], [3.452, 3.381, 12.548], [3.449, 9.528, 12.564], [6.178, 3.291, 12.593], [6.162, 9.593, 12.601], [1.736, 0.924, 12.631], [4.779, 6.477, 12.737], [1.545, 6.459, 12.913], [1.652, 10.012, 14.225], [1.672, 2.898, 14.227], [3.27, 5.089, 14.319], [3.266, 7.827, 14.342], [6.214, 5.005, 14.385], [6.224, 7.893, 14.403], [6.157, 0.944, 14.439], [3.459, 0.92, 14.968], [4.787, 2.973, 15.403], [4.822, 9.942, 15.416], [4.843, 6.448, 15.85], [1.524, 4.577, 16.229], [1.529, 8.327, 16.241], [1.415, 0.931, 16.31], [2.873, 6.45, 17.274], [2.949, 10.154, 17.274], [2.95, 2.752, 17.271], [5.413, 0.927, 17.308], [5.442, 4.502, 17.317], [5.441, 8.395, 17.321], [0.477, 6.449, 18.365], [0.521, 10.166, 18.374], [0.524, 2.732, 18.365], [3.655, 4.571, 19.072], [3.653, 8.326, 19.079], [3.69, 0.925, 19.089], [6.16, 4.606, 20.116], [6.164, 8.29, 20.117], [6.172, 0.932, 20.132], [2.26, 6.447, 20.137], [2.245, 10.167, 20.159], [2.244, 2.735, 20.158], [4.717, 6.44, 21.161], [4.734, 10.131, 21.193], [4.71, 2.772, 21.178], [1.519, 4.61, 21.897], [1.541, 8.267, 21.901], [1.531, 0.942, 21.943], [5.423, 4.608, 22.945], [5.433, 8.242, 22.926], [5.433, 0.972, 22.935], [2.977, 6.404, 22.967], [2.974, 10.125, 22.944], [2.967, 2.815, 22.989], [0.515, 6.395, 24.033], [0.468, 10.116, 23.967], [0.516, 2.827, 24.052], [3.712, 4.606, 24.774], [3.658, 8.249, 24.7], [3.656, 0.964, 24.709]]}, "structure_relaxed_in_r2scan": {"lattice_angstrom": [[6.377, 0.0, 0.0], [0.0, 11.045, 0.0], [3.067, 3.861, 41.422]], "species": ["Pd", "Pd", "Pd", "Pd", "Pd", "Pd", "Ge", "Ge", "Ge", "Ge", "Ge", "Ge", "Pd", "Pd", "Pd", "Pd", "Pd", "Pd", "Pd", "Pd", "Ga", "Ga", "Ga", "Ga", "Ga", "Ga", "Ga", "Ga", "N", "N", "N", "N", "N", "N", "N", "N", "Ga", "Ga", "Ga", "Ga", "Ga", "Ga", "Ga", "Ga", "N", "N", "N", "N", "N", "N", "N", "N", "Ga", "Ga", "Ga", "Ga", "Ga", "Ga", "Ga", "Ga", "N", "N", "N", "N", "N", "N", "N", "N", "Ga", "Ga", "Ga", "Ga", "Ga", "Ga", "Ga", "Ga", "N", "N", "N", "N", "N", "N", "N", "N", "Ga", "Ga", "Ga", "Ga", "Ga", "Ga", "Ga", "Ga", "N", "N", "N", "N", "N", "N", "N", "N", "Ga", "Ga", "Ga", "Ga", "Ga", "Ga", "Ga", "Ga", "N", "N", "N", "N", "N", "N", "N", "N", "Ga", "Ga", "Ga", "Ga", "Ga", "Ga", "Ga", "Ga", "N", "N", "N", "N", "N", "N", "N", "N", "Ga", "Ga", "Ga", "Ga", "Ga", "Ga", "Ga", "Ga", "N", "N", "N", "N", "N", "N", "N", "N", "Ga", "Ga", "Ga", "Ga", "Ga", "Ga", "Ga", "Ga", "N", "N", "N", "N", "N", "N", "N", "N", "Ga", "Ga", "Ga", "Ga", "Ga", "Ga", "Ga", "Ga", "Pd", "Pd", "Pd", "Pd", "Pd", "Pd", "Pd", "Pd", "Ge", "Ge", "Ge", "Ge", "Ge", "Ge", "Pd", "Pd", "Pd", "Pd", "Pd", "Pd", "Ge", "Ge", "Ge", "Ge", "Ge", "Ge", "Pd", "Pd", "Pd", "Pd", "Pd", "Pd", "Ge", "Ge", "Ge", "Ge", "Ge", "Ge", "Pd", "Pd", "Pd", "Pd", "Pd", "Pd", "Ge", "Ge", "Ge", "Ge", "Ge", "Ge"], "cartesian_positions_angstrom": [[3.122, 8.151, -15.801], [3.154, 4.402, -15.786], [5.548, 6.292, -15.816], [3.034, 0.714, -15.646], [5.607, 2.573, -15.697], [5.593, 9.944, -15.643], [1.668, 6.251, -14.837], [1.684, 2.657, -14.648], [1.641, 9.835, -14.521], [4.733, 7.946, -13.918], [4.627, 4.661, -13.769], [5.506, 0.774, -13.684], [3.753, 10.237, -13.204], [3.703, 2.324, -13.162], [2.391, 7.79, -13.047], [-0.085, 6.276, -13.066], [2.289, 4.744, -12.942], [-0.007, 3.112, -12.934], [1.473, 0.731, -12.835], [-0.009, 9.355, -12.748], [3.234, 11.042, -10.804], [4.774, 2.752, -10.796], [1.605, 2.794, -10.808], [1.56, 8.276, -10.733], [3.16, 5.557, -10.723], [4.789, 8.333, -10.718], [0.053, 5.506, -10.72], [0.056, 0.006, -10.691], [4.784, 6.466, -10.122], [4.821, 0.915, -10.088], [3.177, 9.21, -10.066], [3.199, 3.696, -10.073], [6.368, 3.68, -10.051], [1.655, 0.948, -10.063], [6.379, 9.215, -9.992], [1.595, 6.462, -9.992], [4.797, 0.924, -8.128], [3.188, 9.211, -8.109], [3.192, 3.686, -8.119], [4.785, 6.45, -8.13], [6.375, 3.678, -8.105], [1.621, 0.934, -8.104], [1.598, 6.451, -8.067], [6.383, 9.21, -8.051], [4.78, 8.283, -7.459], [0.017, 0.018, -7.461], [6.369, 5.526, -7.463], [4.781, 2.759, -7.466], [1.6, 2.771, -7.462], [3.208, 0.005, -7.466], [3.202, 5.525, -7.462], [1.604, 8.294, -7.436], [-0.003, 5.525, -5.511], [1.6, 8.29, -5.494], [0.006, 0.012, -5.508], [1.598, 2.768, -5.511], [3.196, 5.524, -5.511], [4.781, 8.284, -5.507], [3.197, 0.006, -5.513], [4.783, 2.763, -5.516], [4.784, 6.447, -4.865], [6.377, 9.211, -4.87], [4.788, 0.925, -4.868], [6.378, 3.684, -4.871], [1.596, 6.443, -4.87], [3.194, 9.211, -4.865], [1.602, 0.926, -4.869], [3.192, 3.685, -4.868], [4.783, 6.443, -2.917], [6.377, 9.204, -2.917], [4.783, 0.92, -2.917], [6.377, 3.682, -2.917], [1.594, 6.443, -2.917], [3.188, 9.204, -2.917], [1.594, 0.92, -2.917], [3.188, 3.682, -2.917], [0.0, 5.522, -2.277], [1.594, 8.284, -2.277], [0.0, 0.0, -2.277], [1.594, 2.761, -2.277], [3.188, 5.522, -2.277], [4.783, 8.284, -2.277], [3.188, 0.0, -2.277], [4.783, 2.761, -2.277], [0.0, 5.522, -0.32], [1.594, 8.284, -0.32], [0.0, 0.0, -0.32], [1.594, 2.761, -0.32], [3.188, 5.522, -0.32], [4.783, 8.284, -0.32], [3.188, 0.0, -0.32], [4.783, 2.761, -0.32], [4.783, 6.443, 0.32], [6.377, 9.204, 0.32], [4.783, 0.92, 0.32], [6.377, 3.682, 0.32], [1.594, 6.443, 0.32], [3.188, 9.204, 0.32], [1.594, 0.92, 0.32], [3.188, 3.682, 0.32], [4.783, 6.443, 2.277], [6.377, 9.204, 2.277], [4.783, 0.92, 2.277], [6.377, 3.682, 2.277], [1.594, 6.443, 2.277], [3.188, 9.204, 2.277], [1.594, 0.92, 2.277], [3.188, 3.682, 2.277], [0.0, 5.522, 2.917], [1.594, 8.284, 2.917], [0.0, 0.0, 2.917], [1.594, 2.761, 2.917], [3.188, 5.522, 2.917], [4.783, 8.284, 2.917], [3.188, 0.0, 2.917], [4.783, 2.761, 2.917], [0.0, 5.532, 4.875], [1.594, 8.28, 4.875], [-0.0, -0.004, 4.865], [1.595, 2.773, 4.865], [3.187, 5.532, 4.876], [4.783, 8.28, 4.879], [3.188, -0.005, 4.867], [4.782, 2.772, 4.872], [4.783, 6.441, 5.535], [6.378, 9.201, 5.515], [4.782, 0.923, 5.483], [6.38, 3.694, 5.505], [1.592, 6.445, 5.535], [3.186, 9.197, 5.516], [1.593, 0.927, 5.478], [3.185, 3.696, 5.509], [1.592, 0.931, 7.418], [4.783, 0.921, 7.426], [0.009, 3.705, 7.459], [3.18, 3.71, 7.465], [0.009, 9.191, 7.474], [3.179, 9.182, 7.476], [1.589, 6.448, 7.504], [4.783, 6.437, 7.502], [4.784, 2.772, 8.026], [3.179, 11.046, 8.036], [0.007, 11.051, 8.053], [1.594, 2.761, 8.076], [4.787, 8.28, 8.12], [1.589, 8.276, 8.158], [3.182, 5.54, 8.17], [0.001, 5.528, 8.172], [4.784, 2.782, 9.95], [3.171, 11.047, 9.966], [0.012, 0.019, 9.992], [1.598, 2.768, 10.031], [4.794, 8.292, 10.075], [1.585, 8.278, 10.154], [3.163, 5.55, 10.16], [0.011, 5.522, 10.161], [4.768, 0.934, 10.534], [3.196, 3.676, 10.628], [3.193, 9.226, 10.644], [1.603, 0.926, 10.673], [-0.001, 3.646, 10.665], [-0.001, 9.253, 10.685], [4.784, 6.46, 10.799], [1.573, 6.453, 10.888], [4.681, 0.945, 12.487], [3.453, 3.354, 12.545], [3.463, 9.545, 12.56], [6.112, 3.284, 12.594], [6.097, 9.612, 12.61], [1.688, 0.925, 12.647], [4.799, 6.473, 12.757], [1.538, 6.453, 12.946], [1.637, 9.994, 14.193], [1.639, 2.902, 14.193], [3.29, 5.084, 14.275], [3.284, 7.826, 14.308], [6.192, 4.984, 14.389], [6.201, 7.913, 14.398], [6.152, 0.921, 14.483], [3.413, 0.923, 14.794], [4.749, 2.958, 15.396], [4.749, 9.94, 15.411], [4.842, 6.446, 15.816], [1.532, 4.581, 16.178], [1.519, 8.314, 16.207], [1.432, 0.931, 16.283], [2.88, 6.443, 17.256], [2.964, 10.17, 17.272], [2.971, 2.723, 17.258], [5.399, 0.895, 17.257], [5.46, 4.5, 17.288], [5.44, 8.39, 17.301], [0.484, 6.446, 18.338], [0.535, 10.166, 18.328], [0.532, 2.702, 18.316], [3.68, 4.562, 19.043], [3.666, 8.323, 19.052], [3.701, 0.924, 19.077], [6.177, 4.597, 20.077], [6.174, 8.286, 20.09], [6.179, 0.922, 20.078], [2.257, 6.441, 20.106], [2.234, 10.143, 20.141], [2.235, 2.746, 20.137], [4.733, 6.433, 21.123], [4.726, 10.116, 21.135], [4.708, 2.78, 21.127], [1.529, 4.616, 21.854], [1.552, 8.258, 21.844], [1.53, 0.942, 21.886], [5.443, 4.616, 22.916], [5.458, 8.23, 22.889], [5.448, 0.959, 22.881], [2.987, 6.418, 22.924], [2.981, 10.111, 22.9], [2.982, 2.815, 22.94], [0.519, 6.394, 23.982], [0.465, 10.127, 23.902], [0.522, 2.808, 23.974], [3.705, 4.592, 24.727], [3.679, 8.27, 24.659], [3.675, 0.962, 24.642]]}}, {"contact_face": "(010)", "contact_strains_percent": [1.5, -4.4], "area_angstrom2": 35.2, "formula": "Ga36Ge16N36Pd16", "electron_barrier_eV": 1.43, "hole_barrier_eV": 1.73, "interface_energy_J_per_m2": 1.28, "rough_electron_barrier_at_the_opposite_face_eV": 1.19, "k_mesh": [6, 4, 1], "largest_force_eV_per_angstrom": 0.081, "relaxation_settled": true, "thickest_mixed_layer_angstrom": 0.0, "contact_atoms": 32, "contact_atoms_over_3.6_angstrom_from_the_semiconductors": 24, "structure_from_the_learned_potential": {"lattice_angstrom": [[4.783, 2.761, 0.0], [-3.188, 5.523, 0.0], [-0.27, -3.834, 38.384]], "species": ["Ge", "Ge", "Pd", "Pd", "Pd", "Pd", "Ge", "Ge", "Ga", "Ga", "Ga", "Ga", "N", "N", "N", "N", "Ga", "Ga", "Ga", "Ga", "N", "N", "N", "N", "Ga", "Ga", "Ga", "Ga", "N", "N", "N", "N", "Ga", "Ga", "Ga", "Ga", "N", "N", "N", "N", "Ga", "Ga", "Ga", "Ga", "N", "N", "N", "N", "Ga", "Ga", "Ga", "Ga", "N", "N", "N", "N", "Ga", "Ga", "Ga", "Ga", "N", "N", "N", "N", "Ga", "Ga", "Ga", "Ga", "N", "N", "N", "N", "Ga", "Ga", "Ga", "Ga", "N", "N", "N", "N", "Ge", "Ge", "Pd", "Pd", "Pd", "Pd", "Ge", "Ge", "Pd", "Pd", "Ge", "Ge", "Pd", "Pd", "Ge", "Ge", "Pd", "Pd", "Ge", "Ge", "Pd", "Pd", "Ge", "Ge"], "cartesian_positions_angstrom": [[3.53, 2.472, -14.86], [-0.872, 4.576, -14.862], [1.548, 4.069, -14.884], [-0.48, 2.061, -14.881], [0.172, 6.113, -13.25], [-2.586, 5.37, -13.25], [2.596, 5.6, -13.076], [1.37, 2.202, -13.074], [-0.006, 5.551, -10.73], [-3.165, 5.497, -10.73], [3.195, 5.505, -10.674], [1.586, 2.77, -10.674], [-0.009, 3.705, -10.077], [3.207, 3.656, -10.077], [1.595, 6.434, -10.033], [1.59, 0.92, -10.033], [-0.003, 3.69, -8.097], [3.197, 3.67, -8.097], [1.591, 6.44, -8.082], [1.593, 0.914, -8.082], [-1.59, 2.753, -7.476], [1.592, 2.764, -7.476], [-0.002, 5.52, -7.457], [0.0, -0.006, -7.456], [-1.592, 2.759, -5.509], [0.0, 5.521, -5.5], [0.0, -0.001, -5.499], [1.594, 2.763, -5.509], [1.597, 6.44, -4.876], [-1.594, 6.445, -4.876], [3.187, 3.68, -4.876], [-0.001, 3.679, -4.876], [1.594, 6.443, -2.917], [-1.594, 6.443, -2.917], [3.188, 3.682, -2.917], [0.0, 3.682, -2.917], [-1.594, 2.761, -2.277], [0.0, 5.522, -2.277], [0.0, 0.0, -2.277], [1.594, 2.761, -2.277], [-1.594, 2.761, -0.32], [0.0, 5.522, -0.32], [0.0, 0.0, -0.32], [1.594, 2.761, -0.32], [1.594, 6.443, 0.32], [-1.594, 6.443, 0.32], [3.188, 3.682, 0.32], [0.0, 3.682, 0.32], [1.594, 6.443, 2.277], [-1.594, 6.443, 2.277], [3.188, 3.682, 2.277], [0.0, 3.682, 2.277], [-1.594, 2.761, 2.917], [0.0, 5.522, 2.917], [0.0, 0.0, 2.917], [1.594, 2.761, 2.917], [-1.592, 2.762, 4.865], [0.002, 5.523, 4.872], [0.0, 0.005, 4.872], [1.594, 2.766, 4.865], [1.601, 6.444, 5.504], [-1.592, 6.451, 5.504], [3.183, 3.686, 5.513], [-0.001, 3.678, 5.512], [0.003, 3.674, 7.464], [3.18, 3.693, 7.464], [1.603, 6.438, 7.455], [1.592, 0.935, 7.455], [4.773, 2.765, 8.059], [-0.004, 5.518, 8.059], [-1.584, 2.764, 8.139], [1.598, 2.773, 8.139], [-0.009, 5.566, 9.995], [-3.159, 5.501, 9.995], [3.164, 5.551, 10.109], [1.602, 2.734, 10.109], [-1.61, 6.426, 10.632], [1.568, 6.444, 10.632], [3.216, 3.695, 10.733], [0.021, 3.707, 10.735], [3.634, 3.508, 12.591], [0.068, 4.163, 12.594], [0.851, 6.552, 12.76], [-1.877, 5.757, 12.762], [-0.082, 2.332, 14.319], [1.973, 4.291, 14.319], [-2.131, 3.958, 14.43], [2.361, 1.706, 14.434], [0.808, 6.457, 16.242], [-1.976, 5.757, 16.24], [0.142, 4.063, 16.212], [3.59, 3.617, 16.212], [-0.039, 2.314, 18.061], [1.982, 4.334, 18.061], [-2.114, 3.958, 18.035], [2.37, 1.715, 18.036], [0.812, 6.473, 19.848], [-1.959, 5.75, 19.849], [0.145, 4.081, 19.902], [3.608, 3.607, 19.901], [-0.034, 2.312, 21.744], [1.984, 4.338, 21.745], [-2.13, 3.972, 21.667], [2.377, 1.692, 21.668]]}, "structure_relaxed_in_r2scan": {"lattice_angstrom": [[4.783, 2.761, 0.0], [-3.188, 5.523, 0.0], [-0.263, -3.829, 38.362]], "species": ["Ge", "Ge", "Pd", "Pd", "Pd", "Pd", "Ge", "Ge", "Ga", "Ga", "Ga", "Ga", "N", "N", "N", "N", "Ga", "Ga", "Ga", "Ga", "N", "N", "N", "N", "Ga", "Ga", "Ga", "Ga", "N", "N", "N", "N", "Ga", "Ga", "Ga", "Ga", "N", "N", "N", "N", "Ga", "Ga", "Ga", "Ga", "N", "N", "N", "N", "Ga", "Ga", "Ga", "Ga", "N", "N", "N", "N", "Ga", "Ga", "Ga", "Ga", "N", "N", "N", "N", "Ga", "Ga", "Ga", "Ga", "N", "N", "N", "N", "Ga", "Ga", "Ga", "Ga", "N", "N", "N", "N", "Ge", "Ge", "Pd", "Pd", "Pd", "Pd", "Ge", "Ge", "Pd", "Pd", "Ge", "Ge", "Pd", "Pd", "Ge", "Ge", "Pd", "Pd", "Ge", "Ge", "Pd", "Pd", "Ge", "Ge"], "cartesian_positions_angstrom": [[3.526, 2.485, -14.867], [-0.866, 4.57, -14.868], [1.558, 4.034, -14.861], [-0.508, 2.091, -14.861], [0.179, 6.114, -13.263], [-2.586, 5.38, -13.263], [2.598, 5.618, -13.063], [1.383, 2.199, -13.063], [-0.015, 5.556, -10.749], [-3.167, 5.492, -10.749], [3.19, 5.506, -10.69], [1.581, 2.77, -10.69], [-0.013, 3.711, -10.08], [3.208, 3.655, -10.08], [1.59, 6.434, -10.034], [1.584, 0.92, -10.034], [-0.004, 3.694, -8.107], [3.198, 3.671, -8.107], [1.59, 6.442, -8.09], [1.592, 0.917, -8.09], [-1.59, 2.755, -7.476], [1.591, 2.768, -7.475], [-0.003, 5.523, -7.455], [-0.0, -0.004, -7.455], [-1.594, 2.758, -5.513], [-0.002, 5.521, -5.502], [-0.002, -0.002, -5.502], [1.592, 2.763, -5.512], [1.596, 6.44, -4.874], [-1.596, 6.446, -4.874], [3.186, 3.681, -4.874], [-0.002, 3.68, -4.874], [1.594, 6.443, -2.917], [-1.594, 6.443, -2.917], [3.188, 3.682, -2.917], [0.0, 3.682, -2.917], [-1.594, 2.761, -2.277], [0.0, 5.522, -2.277], [0.0, 0.0, -2.277], [1.594, 2.761, -2.277], [-1.594, 2.761, -0.32], [0.0, 5.522, -0.32], [0.0, 0.0, -0.32], [1.594, 2.761, -0.32], [1.594, 6.443, 0.32], [-1.594, 6.443, 0.32], [3.188, 3.682, 0.32], [0.0, 3.682, 0.32], [1.594, 6.443, 2.277], [-1.594, 6.443, 2.277], [3.188, 3.682, 2.277], [0.0, 3.682, 2.277], [-1.594, 2.761, 2.917], [0.0, 5.522, 2.917], [0.0, 0.0, 2.917], [1.594, 2.761, 2.917], [-1.594, 2.76, 4.866], [-0.001, 5.521, 4.875], [-0.003, 0.002, 4.875], [1.592, 2.763, 4.866], [1.599, 6.441, 5.505], [-1.594, 6.45, 5.505], [3.182, 3.686, 5.511], [-0.001, 3.676, 5.511], [0.003, 3.671, 7.466], [3.179, 3.693, 7.466], [1.605, 6.437, 7.457], [1.593, 0.936, 7.457], [4.773, 2.765, 8.054], [-0.003, 5.516, 8.054], [-1.584, 2.763, 8.142], [1.599, 2.772, 8.142], [-0.01, 5.56, 9.994], [-3.163, 5.499, 9.994], [3.158, 5.549, 10.12], [1.6, 2.726, 10.12], [-1.608, 6.415, 10.627], [1.561, 6.449, 10.627], [3.218, 3.69, 10.744], [0.02, 3.707, 10.744], [3.658, 3.507, 12.594], [0.08, 4.18, 12.594], [0.851, 6.575, 12.759], [-1.854, 5.738, 12.759], [-0.091, 2.344, 14.312], [1.982, 4.276, 14.312], [-2.138, 3.964, 14.457], [2.361, 1.694, 14.457], [0.815, 6.46, 16.254], [-1.972, 5.764, 16.254], [0.14, 4.066, 16.232], [3.589, 3.616, 16.232], [-0.053, 2.316, 18.062], [1.977, 4.324, 18.062], [-2.116, 3.949, 18.024], [2.359, 1.72, 18.025], [0.808, 6.468, 19.808], [-1.969, 5.754, 19.808], [0.152, 4.078, 19.908], [3.606, 3.619, 19.908], [-0.045, 2.312, 21.765], [1.977, 4.332, 21.765], [-2.138, 3.978, 21.61], [2.374, 1.687, 21.61]]}}], "notes_on_the_results": {"known_limit": "This design's search didn't favour stoichiometric faces.", "notes": ["the chemical potentials given are in the middle of the range that the two crystals allow; the search could add or remove atoms at those, as if from a reservoir, and the interface energy includes what that gained; had the two crystals been their only source, with pure elements left over, the same cells would give about 1.8 J/m², or less if those elements reacted in turn"]}, "run_times": ["structure search with the learned potential PET-MAD, 2 runs (104 to 222 atoms): 310 to 573 s each on 16 vCPUs (Intel Xeon).", "r²SCAN relaxation in our DFT code, 2 runs (104 to 222 atoms): 88 to 843 s each on 16 vCPUs (AMD EPYC).", "r²SCAN single point in our DFT code (222 atoms): 1,316 s on 16 vCPUs (AMD EPYC).", "r²SCAN single point in our DFT code (104 atoms): 106 s on 16 vCPUs (AMD EPYC)."]}